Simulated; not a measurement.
{"formula": "VF3", "space_group": "C2/c", "property": "relaxed structure and formation energy", "method": {"name": "r²SCAN+U (U = 1 eV on V)", "program": "dft", "known_error": "On oxides and halides with a U in our tests, it missed measured formation enthalpies by 0.03 eV per atom and volumes by 1% on average. Its competing phases and elements may have used any of our builds. Put on one zero, their energies agreed within 0.13 meV per atom in nine of ten, but about one magnetic run in fifty ended in another state."}, "notes": ["The hull is built from a list of measured and predicted phases of these elements, in the same method. Most of those were relaxed by a learned potential and then loosely by DFT, which in a few left the potential's cell as it was.", "The energies of the metals with a U, and of O₂, F₂ and Cl₂, each have a shift that is fitted to measured formation enthalpies.", "In our tests on fluorides of Cr and Co, the method favoured the metal's higher valence by about 0.2 eV per metal atom, which bears on the energy above the hull.", "A label such as F1 counts that element's sites, in the structure's order.", "The crystal's structure is within 0.1 Å of space group R-3c.", "The formation energy is relative to V's fitted energy and F₂'s fitted energy.", "In our tests on five chlorides and bromides, the gap in r²SCAN with a U was up to 1.5 eV too narrow. We have tested no fluoride, whose gap may be several eV too narrow.", "r²SCAN+U can choose the wrong magnetic order, or give one to a crystal that really has none."], "caution": "Some of these results are doubtful; see the notes after them.", "values": {"formation_energy_eV_per_atom": -3.193, "energy_above_hull_meV_per_atom": 0, "band_gap_eV": 1.27, "gap_is_direct": true, "least_direct_gap_eV": 1.27, "density_g_per_cm3": 3.57, "volume_Å3_per_atom": 12.55, "magnetic_order": "ferromagnetic", "kind_of_order_is_decided_in_this_method": true, "net_moment_μB_per_formula_unit": 2.0, "dimensions_of_bonding": 3, "is_polar": false, "nearest_neighbours_Å": {"V–F": 1.91}, "neighbours": {"V": "6 F (2 at 1.91, 2 at 1.94 and 2 at 1.97 Å) [VF₆ octahedron]", "F1": "2 V at 1.94 Å (145° apart)", "F2": "2 V at 1.91 and 1.97 Å (144° apart)"}, "shortest_distances_of_other_pairs_Å": {"V–V": 3.69}, "lowest_mixture_of_other_formulas": [{"formula": "V2F7", "space_group": "Imma", "share_of_atoms": 0.562, "formation_energy_eV_per_atom": -3.071, "structure_is_from": "the Materials Project"}, {"formula": "V2F5", "space_group": "C2/c", "share_of_atoms": 0.438, "formation_energy_eV_per_atom": -3.06, "structure_is_by_analogy": true}], "energy_above_that_mixture_meV_per_atom": -127}, "measured": ["Measured at an unlisted temperature, in space group R-3c: a = 5.168 Å and c = 13.438 Å (Daniel et al., Materials Research Bulletin, 1990; COD 1000468). The relaxed volume is 3.1% smaller. The relaxed crystal is less symmetric than the measured one: its cell's shape differs by strains of up to 1.2%, and its atoms are displaced by up to 0.11 Å.", "Measured on VF3 (hexagonal, R-3c): density 3.363 g/cm³.", "Measured on VF3 (rhombohedral, R-3c): density 3360 kg/m³.", "Measured on VF3 (R-3c): formation enthalpy -1297 kJ/mol, or -3.3606 eV/atom (298.15 K).", "Measured on VF3 (R-3c): formation enthalpy -319 kcal/mol, or -3.46 eV/atom (298 K).", "Measured on VF3 (R-3c): formation enthalpy -1263 kJ/mol (quoted experimental enthalpy).", "Measured on VF3 (R-3c): volume 12.95 Å³/atom (diffraction)."], "structure": {"cell": {"a": 8.758, "b": 5.115, "c": 5.327, "beta": 122.7}, "sites": [["V", "4c", 0.25, 0.25, 0], ["F", "4e", 0, 0.636, 0.25], ["F", "8f", 0.1936, 0.0658, 0.2527]], "relaxed_in": "r²SCAN+U (U = 1 eV on V)", "before_relaxation": {"source": "a calculated one from the Materials Project", "space_group": "C2/c", "cell": {"a": 8.988, "b": 5.201, "c": 5.5, "beta": 123.67}, "sites": [["V", "4c", 0.25, 0.25, 0], ["F", "4e", 0, 0.6263, 0.25], ["F", "8f", 0.1904, 0.051, 0.2394]]}}, "notes_on_the_results": {"notes": ["DFT reaches this structure both by itself and after a learned potential has taken the relaxation's first steps. No distortion of lower symmetry was looked for, except any that an order of spins or orbitals brings, so the crystal may be unstable against one.", "Through its 6 F, V shares corners with 6 V (V–F–V 144 to 145°).", "Another structure of this formula, one from the Materials Project in space group Pnma, lies 1 meV per atom above the crystal, which counts as a tie, and its volume is about 2% larger.", "Occupations of the d shells' natural orbitals, out of 1 for each spin, with U = 1 eV on V: V, majority 0.98 × 2, 0.21, 0.18, 0.14 and minority 0.18, 0.16, 0.09, 0.07, 0.06.", "The electrons with a U may settle in several states, and this is the lowest that a search found in this cell.", "The band gap is direct, at Γ. Both edges of the gap belong to the majority spin. The conduction bands are as low at a point near k = (0.15, 0.25, −0.15), to within 0.01 eV. Here k is in the reciprocal axes of the conventional cell."]}, "run_times": {"relaxation_and_ground_state": ["The learned potential PET-OMat, first guess at the structure, which DFT may not use (8 atoms): 9 s on 4 vCPUs (AMD EPYC).", "r²SCAN+U single point, 16 runs: from 7 s (8 atoms, 96 k-points, light settings) to 31 s (16 atoms, 60 k-points, spin-polarised, light settings) on 4 vCPUs (AMD EPYC), summing to 4.1 min.", "r²SCAN+U single point, 5 runs (spin-polarised): from 8 s (16 atoms, 48 k-points, light settings) to 30 s (16 atoms, 192 k-points) on 16 vCPUs (AMD EPYC), summing to 78 s.", "r²SCAN+U search for the lowest filling of the orbitals, 3 runs (8 atoms, 3×3×3 k-mesh, spin-polarised, light settings): 13 s to 3.4 min each on 4 vCPUs (AMD EPYC), summing to 4.5 min.", "r²SCAN+U relaxation, 4 runs (spin-polarised): from 12 s (8 atoms, 84 k-points, 8 steps) to 51 s (8 atoms, 96 k-points, 21 steps) on 16 vCPUs (AMD EPYC), summing to 2.2 min.", "r²SCAN+U single point with band energies, 2 runs (8 atoms, 384 k-points, spin-polarised): 8 s (bands at 29 k-points) and 11 s (bands at 150 k-points) on 16 vCPUs (AMD EPYC).", "Together these used 96 vCPU-minutes."]}}